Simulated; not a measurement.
{"formula": "Ba2CaMg3F12", "space_group": "R-3m", "property": "relaxed structure and formation energy", "method": {"name": "r²SCAN", "program": "dft", "known_error": "On oxides and halides in our tests, it missed measured formation enthalpies by 0.07 eV per atom and volumes by 1% on average. Its competing phases and elements may have used any of our builds. Put on one zero, their energies agreed within 0.13 meV per atom in nine of ten, but about one magnetic run in fifty ended in another state."}, "notes": ["A learned potential took the relaxation's first steps, and DFT finished it. No distortion of lower symmetry was looked for, except any that an order of spins or orbitals brings, so the crystal may be unstable against one.", "The hull is built from a list of measured and predicted phases of these elements, in the same method. Most of those were relaxed by a learned potential and then loosely by DFT, which in a few left the potential's cell as it was.", "A label such as F1 counts that element's sites, in the structure's order.", "The formation energy is relative to bcc Ba, fcc Ca, hcp Mg and F₂ molecules.", "Our list of phases has no other structure of this formula, so none was compared.", "The gap of a halide in r²SCAN is typically 25 to 35% too narrow, by our tests."], "structure": {"cell": {"a": 7.183, "c": 16.701}, "sites": [["Ba", "6c", 0, 0, 0.3885], ["Ca", "3a", 0, 0, 0], ["Mg", "9d", 0.5, 0, 0.5], ["F", "18h", 0.1334, 0.8666, 0.1444], ["F", "18h", 0.1486, 0.8514, 0.7146]], "relaxed_in": "r²SCAN", "before_relaxation": {"source": "a calculated one from the Alexandria database", "space_group": "R-3m", "cell": {"a": 7.293, "c": 17.024}, "sites": [["Ba", "6c", 0, 0, 0.3868], ["Ca", "3a", 0, 0, 0], ["Mg", "9d", 0.5, 0, 0.5], ["F", "18h", 0.1336, 0.8664, 0.1452], ["F", "18h", 0.1497, 0.8503, 0.7146]]}}, "values": {"formation_energy_eV_per_atom": -3.943, "energy_above_hull_meV_per_atom": 88, "cohesive_energy_eV_per_atom": 5.16, "band_gap_eV": 7.6, "gap_is_direct": false, "least_direct_gap_eV": 7.67, "density_g_per_cm3": 4.11, "volume_Å3_per_atom": 13.82, "magnetic_order": "none", "dimensions_of_bonding": 3, "is_polar": false, "nearest_neighbours_Å": {"Mg–F": 1.94, "Ca–F": 2.43, "Ba–F": 2.53}, "neighbours": {"Ba": "6 F (3 at 2.53 and 3 at 2.90 Å) [distorted BaF₆ trigonal prism; 3 more F at 3.34 Å]", "Ca": "12 F (6 at 2.43 and 6 at 2.93 Å) [distorted CaF₁₂ icosahedron]", "Mg": "6 F (4 at 1.94 and 2 at 2.00 Å) [MgF₆ octahedron, angles 83 to 97°]", "F1": "2 Mg at 1.94 Å (136° apart), 1 Ba at 2.90 Å and 1 Ca at 2.93 Å", "F2": "1 Mg at 2.00 Å, 1 Ca at 2.43 Å and 1 Ba at 2.53 Å"}, "shortest_distances_of_other_pairs_Å": {"Ca–Mg": 3.47, "Mg–Mg": 3.59, "Ba–Ba": 3.73}, "lowest_mixture_of_other_formulas": [{"formula": "Ba2Mg3F10", "space_group": "C2/m", "share_of_atoms": 0.833, "formation_energy_eV_per_atom": -3.988, "structure_is_from": "the Materials Project"}, {"formula": "CaF2", "space_group": "Fm-3m", "share_of_atoms": 0.167, "formation_energy_eV_per_atom": -4.245, "structure_is_from": "the Materials Project"}], "energy_above_that_mixture_meV_per_atom": 88}, "notes_on_the_results": {"notes": ["Through its 6 F, Ba shares edges with 3 Ca, and corners with 9 Mg. Through its 12 F, Ca shares faces with 6 Mg, and edges with 6 Ba. Through its 6 F, Mg shares faces with 2 Ca, and corners with 6 Ba and 4 Mg (Mg–F–Mg 136°).", "No moments survive from a start with parallel spins.", "The band gap is indirect, from the zone-boundary point k = (0.5, 0, 0.5) to Γ. The least direct gap lies at Γ. Here k is in the reciprocal axes of the conventional cell."]}, "run_times": {"relaxation_and_ground_state": ["The learned potential PET-MAD, first guess at the structure, which DFT may not use (18 atoms): 14 s on 4 vCPUs (AMD EPYC).", "r²SCAN single point, 2 runs (18 atoms): 11 s (50 k-points, spin-polarised) and 13 s (196 k-points) on 4 vCPUs (AMD EPYC).", "r²SCAN relaxation (18 atoms, 50 k-points, 5 steps): 14 s on 4 vCPUs (AMD EPYC).", "r²SCAN single point with band energies, 2 runs (18 atoms, 50 k-points): 11 s (bands at 11 k-points) and 16 s (bands at 32 k-points) on 4 vCPUs (AMD EPYC).", "Together these used 5.3 vCPU-minutes."]}}